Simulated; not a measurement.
{"formula": "BaMgO2", "space_group": "Cmcm", "property": "electric field gradients and quadrupole couplings", "method": {"name": "r²SCAN", "program": "dft", "known_error": "In our tests on 74 crystals, 83 quadrupole couplings of various elements lay typically 10% from the measured ones, and within 25% four times in five, though small ones can be far off."}, "notes": ["The gradients are for atoms at rest. Vzz is the tensor's principal value of largest size. A coupling is the size of eQVzz/h, for the isotope's tabulated quadrupole moment Q (Stone, IAEA, INDC(NDS)-0833, 2021). A site's number counts its element's sites in the structure's order.", "The remaining notes are on the crystal's structure and ground state.", "The gap in r²SCAN is typically 20 to 30% too narrow, by our tests."], "caution": "The crystal's structure or ground state is in some doubt; see the notes after the results.", "values": {"sites": {"Ba": {"Vzz_1e21_V_per_m2": 5.58, "asymmetry": 0.64, "isotope": "137Ba", "quadrupole_coupling_size_MHz": 31.8, "highest_NQR_line_MHz": 17.0}, "Mg": {"Vzz_1e21_V_per_m2": -0.43, "asymmetry": 0.19, "Vzz_axis": "along a", "isotope": "25Mg", "quadrupole_coupling_size_MHz": 2.06, "highest_NQR_line_MHz": 0.614}, "O1": {"Vzz_1e21_V_per_m2": 1.94, "asymmetry": 0.0, "isotope": "17O", "quadrupole_coupling_size_MHz": 1.2, "highest_NQR_line_MHz": 0.361}, "O2": {"Vzz_1e21_V_per_m2": -1.55, "asymmetry": 0.69, "isotope": "17O", "quadrupole_coupling_size_MHz": 0.958, "highest_NQR_line_MHz": 0.267}}}, "structure": {"cell": {"a": 3.484, "b": 12.075, "c": 5.985}, "sites": [["Ba", "4c", 0, 0.3717, 0.25], ["Mg", "4c", 0, 0.1039, 0.25], ["O", "4a", 0, 0, 0], ["O", "4c", 0, 0.6887, 0.25]], "relaxed_in": "r²SCAN", "starting_structure": "a calculated one from the Open Quantum Materials Database"}, "ground_state": {"method": "r²SCAN", "program": "dft", "energy_above_hull_meV_per_atom": 72, "magnetic_order": "none"}, "notes_on_the_results": {"notes": ["The remaining notes are on the crystal's structure and ground state.", "The crystal's relaxation began in space group Pnma with 16 atoms in the primitive cell, and ended within 0.03 Å of the higher symmetry of space group Cmcm.", "Another structure of this formula, one from the Materials Project in space group P3_121, lies 17 meV per atom below the crystal."]}, "run_times": {"this_property": ["r²SCAN single point with electric field gradients (8 atoms, 360 k-points): 10 s on 4 vCPUs (AMD EPYC)."]}}